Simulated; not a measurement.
{"formula": "La3RuTl", "space_group": "P6_3/m", "property": "plasma frequency and Fermi velocity", "method": {"name": "r²SCAN", "program": "The DFT code and BoltzTraP2 26.3.1", "known_error": "In our tests on 28 metals, its plasma frequencies missed the measured ones by 13% in the median and were mostly too high, most of all in the magnets Fe and FeSn, at 1.7 and 2.6 times the measured."}, "notes": ["BoltzTraP2 interpolated the bands from 588 irreducible k-points. The sums over the Fermi surface are at 300 K, without spin–orbit coupling. The plasma frequency is Drude's, unscreened. All electrons are taken to have one mean free path λ, which isn't calculated. Correlations that make electrons heavier are left out."], "structure": {"cell": {"a": 7.675, "c": 5.951}, "sites": [["La", "6h", 0.3552, 0.1375, 0.25], ["Ru", "2b", 0, 0, 0], ["Tl", "2c", "1/3", "2/3", 0.25]], "relaxed_in": "r²SCAN", "starting_structure": "a calculated one from the Open Quantum Materials Database"}, "values": {"plasma_frequency_eV": 1.82, "rms_fermi_velocity_1e5_m_per_s": 3.1, "resistivity_times_mean_free_path_1e-16_ohm_m2": 51.9, "lowest_plasma_frequency_eV": 1.71, "highest_plasma_frequency_eV": 2.02, "resistivity_times_mean_free_path_along_best_axis_1e-16_ohm_m2": 43.0, "resistivity_times_mean_free_path_along_worst_axis_1e-16_ohm_m2": 58.0}, "ground_state": {"method": "r²SCAN", "program": "dft", "energy_above_hull_meV_per_atom": 0, "magnetic_order": "none"}, "notes_on_the_results": {"notes": ["The plasma frequency is 1.71 eV in the ab plane and 2.02 along c, with a root mean square of 1.82. On their own k-mesh, these sums have 0.40 states per eV and atom at the Fermi level.", "The resistivity times λ is 58.0 × 10⁻¹⁶ Ω m² in the ab plane and 43.0 along c, with a harmonic mean of 51.9."]}, "run_times": {"this_property": ["r²SCAN single point with band energies (10 atoms, 175 k-points, bands at 40 k-points): 23 s on 4 vCPUs (Intel Xeon).", "r²SCAN single point with band energies, 6 runs (10 atoms, 175 k-points): from 15 s (bands at 84 k-points) to 82 s (bands at 320 k-points) on 16 vCPUs (Intel Xeon), summing to 4.0 min.", "BoltzTraP2, band interpolation and Boltzmann transport, 4 runs (10 atoms): from 3 s (7 bands, 40 irreducible k-points) to 6 s (7 bands, 588 irreducible k-points) on 4 vCPUs (AMD EPYC), summing to 15 s.", "Together these used 67 vCPU-minutes."]}}